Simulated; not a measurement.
{"formula": "Sr2(VO)3(SeO3)5", "space_group": "Pnma", "property": "relaxed structure and ground state", "method": {"name": "LAK", "program": "VASP 6.6.1", "in_general": "The crystal is relaxed with density functional theory in VASP, a plane-wave PAW code, using LAK, a meta-GGA functional, with spin. DFT starts from a learned potential's guess (PET-MAD or PET-OMat) where that lies near the starting structure, and from the starting structure too where the guess goes far. A few collinear magnetic orders are tried wherever a moment survives, and the relaxation keeps the starting symmetry unless such an order lowers it. All this is at 0 K, for perfectly ordered crystals, without zero-point energy, spin–orbit coupling, a Hubbard U or long-range dispersion forces. VASP gives the energies, forces and stresses, and our own optimiser moves the atoms and the cell, with the stress corrected for the finite cutoff."}, "structure": {"cell": {"a": 16.929, "b": 10.718, "c": 9.123}, "sites": [["Sr", "4c", 0.1909, 0.25, 0.1081], ["Sr", "4c", 0.2811, 0.25, 0.6485], ["V", "4c", 0.4779, 0.25, 0.5205], ["V", "8d", 0.1588, 0.5082, 0.4715], ["Se", "4c", 0.0615, 0.25, 0.6021], ["Se", "8d", 0.0474, 0.0196, 0.1849], ["Se", "8d", 0.1841, 0.5215, 0.8251], ["O", "4c", 0.0431, 0.25, 0.7817], ["O", "4c", 0.4293, 0.25, 0.3684], ["O", "8d", 0.0597, 0.1161, 0.0342], ["O", "8d", 0.087, 0.6054, 0.4602], ["O", "8d", 0.0907, 0.6148, 0.1202], ["O", "8d", 0.1233, 0.0838, 0.2831], ["O", "8d", 0.1307, 0.1305, 0.602], ["O", "8d", 0.216, 0.5665, 0.6522], ["O", "8d", 0.2397, 0.6201, 0.9245], ["O", "8d", 0.247, 0.1051, 0.8644]], "relaxed_in": "LAK", "starting_structure": "a measured one from the Crystallography Open Database", "before_relaxation": {"space_group": "Pnma", "cell": {"a": 16.921, "b": 10.644, "c": 9.059}, "sites": [["Sr", "4c", 0.191, 0.25, 0.1143], ["Sr", "4c", 0.2824, 0.25, 0.6449], ["V", "4c", 0.4794, 0.25, 0.5207], ["V", "8d", 0.1593, 0.5076, 0.4694], ["Se", "4c", 0.0628, 0.25, 0.6036], ["Se", "8d", 0.0471, 0.0187, 0.1825], ["Se", "8d", 0.1854, 0.5195, 0.8214], ["O", "4c", 0.044, 0.25, 0.7813], ["O", "4c", 0.4323, 0.25, 0.368], ["O", "8d", 0.0604, 0.1154, 0.0331], ["O", "8d", 0.0889, 0.6065, 0.4646], ["O", "8d", 0.0898, 0.6157, 0.1191], ["O", "8d", 0.1215, 0.0827, 0.2831], ["O", "8d", 0.1302, 0.1305, 0.6005], ["O", "8d", 0.2172, 0.5653, 0.6505], ["O", "8d", 0.2394, 0.6199, 0.9219], ["O", "8d", 0.2482, 0.1059, 0.8604]]}}, "values": {"volume_Å3_per_atom": 14.78, "density_g_per_cm3": 4.06, "formation_energy_eV_per_atom": -1.886, "band_gap_eV": 2.06, "least_direct_gap_eV": 2.06, "magnetic_order": "antiferromagnetic", "net_spin_moment_μB_per_formula_unit": 0.0, "largest_atomic_spin_moment_μB": 0.73}, "measured": ["The calculation began from the structure of COD 4317369 (Zhang et al., Inorganic Chemistry, 2010, doi:10.1021/ic1020737)."], "notes_on_the_results": {"notes": ["Relaxed Sr₂(VO)₃(SeO₃)₅: space group Pnma, 112 atoms in the primitive cell, 14.78 Å³ per atom, 4.06 g/cm³", "Neighbours: Sr1 has 8 O at 2.55 to 2.87 Å [distorted SrO₈ cube; 2 more O at 3.41 Å]. Sr2 has 8 O at 2.50 to 2.88 Å [distorted SrO₈ cube]. V1 and V2 have 6 O (1 at 1.60 to 1.61 and 5 at 1.96 to 2.24 Å) [VO₆ octahedron, uneven bonds, angles 69 to 110°]. Se1, Se2 and Se3 have 3 O at 1.67 to 1.76 Å [SeO₃ trigonal pyramid]. O1 has 1 Se at 1.67 Å and 1 V at 2.12 Å (Se–O–V 159°). O2 and O4 have 1 V at 1.60 to 1.61 Å. O3, O5, O6 and O7 have 1 Se at 1.71 to 1.74 Å, 1 V at 1.96 to 2.07 Å (Se–O–V 117 to 136°) and 1 Sr at 2.62 to 2.88 Å. O8 and O9 have 1 Se at 1.68 to 1.74 Å, 1 V at 2.01 to 2.24 Å and 1 Sr at 2.50 to 2.55 Å. O10 has 1 Se at 1.76 Å, 1 V at 2.14 Å (Se–O–V 100°) and 2 Sr at 2.57 and 2.87 Å. The shortest Sr–V distance is 3.53 Å.", "Formation energy: −1.886 eV per atom, from fcc Sr (space group Fm-3m), bcc V (space group Im-3m, antiferromagnetic in LAK, unlike the real metal), trigonal Se (space group P3_121) and O₂ molecules.", "Magnetism: antiferromagnetic, with no net moment. Spins are parallel out to 5.18 Å, and opposed in all of the V1–V2 pairs at 5.39 Å and in all of the V2–V2 pairs at 5.40 Å. The moments within atomic spheres, whose radii are about 0.4 of each atom's shortest bond and so grow with it, are V1 ±0.73, V2 ±0.72, O2 ±0.13, O4 ±0.12 μB. A doubled cell would be over our limit of 80 atoms, so spins that are one cell apart were parallel in every start.", "This is the lowest state found from six collinear starts. On the structure relaxed from parallel spins, rougher runs with fewer k-points give the states these energies in meV per V, by the share of pairs that are opposed: this order (all of V1–V2 at 5.39 Å, all of V2–V2 at 5.40 Å, all at 5.51 Å and none at 5.53 Å), −0.9; all of V1–V2 at 5.39 Å, all of V2–V2 at 5.40 Å, none at 5.51 Å and none at 5.53 Å, −0.6; none of V1–V2 at 5.39 Å, all of V2–V2 at 5.40 Å, all at 5.51 Å and none at 5.53 Å, −0.4; parallel, 0. With the full k-points, and relaxed only where that promised a gain, this state lies 0.9 meV per V below parallel spins. Relaxing this order promised next to no gain, so its structure is the one to which the parallel start relaxed. The list leaves out further states, from 0.0 up.", "Band gap (LAK): 2.06 eV, direct, at Γ. The valence bands are as high at the zone-boundary point k = (0, 0, 0.5), to within 0.01 eV. The conduction bands are as low at the zone-boundary point k = (0.5, 0.5, 0), to within 0.01 eV. Here k is in the reciprocal axes of the conventional cell."]}, "run_times": {"this_calculation": ["The learned potential PET-OMat, first guess at the structure, which DFT may not use (112 atoms): 34 s on 4 vCPUs (AMD EPYC).", "VASP, LAK single point, 7 runs (112 atoms, 4 k-points, light settings): from 60 min (spin-polarised) to 2.0 h on 16 vCPUs, summing to 8.7 h.", "VASP, LAK single point, 3 runs (112 atoms, 18 k-points, spin-polarised): 3.0 to 4.0 h each on 32 vCPUs (AMD EPYC), summing to 10 h.", "The learned potential PET-OMat, finite-difference Hessian to precondition DFT's relaxation (112 atoms): 50 s on 4 vCPUs (AMD EPYC).", "VASP, LAK relaxation (112 atoms, 4 k-points, spin-polarised, 7 steps): 5.3 h on 32 vCPUs (AMD EPYC).", "VASP, LAK single point with band energies (112 atoms, 18 k-points, bands at 61 k-points, spin-polarised): 8.6 h on 32 vCPUs (Intel Xeon).", "Together these used 907 vCPU-hours."]}}